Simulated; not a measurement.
{"formula": "Tl2NbO3F", "space_group": "I4mm", "property": "Bader charges", "method": {"name": "r²SCAN+rVV10, with Bader's analysis of the density", "program": "our DFT code", "known_error": "In our tests on over 100 crystals, our DFT code's and VASP's mean charges of an element differed by 0.01 e in the median, and by about 0.3 e at most, in perchlorates, where our DFT code's match a calculation with all the electrons."}, "notes": ["Sites are numbered by element in the order of the structure's list, and are given only where an element's atoms differ by 0.05 e or more.", "A Bader charge is not an oxidation state: in a salt it's usually smaller, and in an alloy it also counts how the atoms share the space.", "Our own script averages the atoms' charges, and gives any maximum of the density on a bond between two like atoms of a non-metal or metalloid to those atoms.", "The values leave out spin–orbit coupling.", "The remaining notes are on the crystal's structure and ground state.", "The gap in r²SCAN+rVV10 is typically 20 to 30% too narrow, by our tests."], "structure": {"cell": {"a": 3.941, "c": 14.914}, "sites": [["Tl", "2a", 0, 0, 0], ["Tl", "2a", 0, 0, 0.3163], ["Nb", "2a", 0, 0, 0.6557], ["O", "2a", 0, 0, 0.7775], ["O", "4b", 0, 0.5, 0.1378], ["F", "2a", 0, 0, 0.5071]], "relaxed_in": "r²SCAN+rVV10", "starting_structure": "a calculated one, made by putting other elements into a structure from the Materials Project or the Crystallography Open Database and relaxing it with the learned potential PET-OMat"}, "values": {"mean_charges_e": {"Tl": 0.8, "Nb": 2.86, "O": -1.21, "F": -0.83}, "charges_of_unlike_sites_e": {"O1": -1.15, "O2": -1.24}, "mean_basin_volumes_Å3": {"Tl": 26.8, "Nb": 9.0, "O": 13.5, "F": 12.7}}, "ground_state": {"method": "r²SCAN+rVV10", "program": "our DFT code", "energy_above_hull_meV_per_atom": 0, "magnetic_order": "none"}, "run_times": {"this_property": ["Our DFT code, r²SCAN+rVV10 single point with Bader charges (7 atoms, 400 k-points): 32 s on 4 vCPUs (Intel Xeon)."]}}